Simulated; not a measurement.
{"reaction": "VCl3(OH) → VCl3 + OH", "what": "Loss of OH from trichloro(hydroxo)vanadium as a radical, in the gas", "ligands": {"OH": "hydroxo"}, "about": "Each species is calculated as one uncharged molecule in vacuum, in its lowest form found, whatever its form in a real solid, liquid or vapour. Molecules are chosen to fill series, and some have never been made.", "series": ["Loss of OH from MCl3(OH) as a radical, in the gas", "Loss of X from VCl3X as a radical, in the gas"], "method": {"program": "The DFT code, in Gaussian basis sets, with all electrons and scalar relativity (X2C).", "structures": "Shapes, conformers and spins were searched with the learned potential OrbMol-v2. The lowest few of each spin were then relaxed in PBE0-D3(BJ), which also gave the harmonic vibrations. That used x2c-TZVPPall on C and H, and the energies' basis on other atoms.", "energies": "Single points on those structures, each with a search for lower electronic states, in x2c-TZVPPall (quadruple zeta from K on) with added diffuse functions, and with no counterpoise correction. Open shells are unrestricted, and so is a singlet where that lowers it. Each species has the spin that is lowest in ωB97M-V, which is the main method. ωB97M(2) is a double hybrid. Its second-order term can fail badly for a partly filled d shell, above all in the first row.", "CCSD(T)": "On restricted Hartree–Fock orbitals, in x2c-TZVPPall, plus MP2's change on going to x2c-QZVPPall with added diffuse functions. Hf to Hg instead have cc-pwCVTZ-PP and cc-pwCVQZ-PP, with core potentials. The valence is correlated, with any shells just under it, and the rest is frozen. It isn't extrapolated to a complete basis. Where CCSD(T)'s reference wasn't Hartree–Fock's lowest determinant, both runs of MP2 kept that reference, by maximum overlap. ", "thermal_terms": "An ideal gas at 1 bar, of rigid rotors with PBE0-D3(BJ)'s unscaled harmonic vibrations. The entropy of modes under about 100 cm⁻¹ is damped by Grimme's formula. Only one conformer counts, so entropies and free energies of floppy molecules are rough. All the methods share these terms, and the spin–orbit shift.", "charges_and_bond_orders": "Intrinsic charges and spin populations come from the DFT code's own form of intrinsic atomic orbitals, and bond orders are Wiberg–Mayer indices in similar orbitals.", "spin_orbit_coupling": "Only degenerate radicals' first-order lowering is counted, from their PBE0 orbitals, or for a free atom from the DFT code's built-in PBE atom."}, "check_against_measurements": "This reaction counts as unchecked, as the check had too few cases like it. On 30 measured transition metals' bond enthalpies (nearly all to F, Cl or methyl, and none of them to Zr or Hf), ωB97M-V is off by a mean of 18 kJ/mol (4.8%), and passes the marks that were set beforehand.", "check_of_the_search": "Of 139 random reactions that were searched again, with 2.5 times the effort and other random starts, 0 of 263 species and 2 of 32 saddles came out over 4 kJ/mol lower. The largest fall in a barrier was 41 kJ/mol (13%). The reaction enthalpies moved by a mean of 0.1 kJ/mol (0.04%). That leaves out 1 whose repeat hadn't ended.", "doubts": ["Some of these results are doubtful; see the notes after them."], "products_less_reactants": {"enthalpy_at_298_K_kJ_per_mol": {"ωB97M-V": 332.7, "PBE0-D3(BJ)": 340.0, "r²SCAN-D4": 379.2, "ωB97M(2)": 370.0, "CCSD(T)": 357.6}, "agreement": "The 5 values agree on its sign. They span 47 kJ/mol, or 14% of ωB97M-V's.", "its_parts_kJ_per_mol": {"ωB97M-V electronic energy": 342.4, "spin–orbit shift": -1.8, "PBE0-D3(BJ) zero-point energy": -13.2, "heating to 298 K": 5.3}, "PBE0-D3(BJ)_entropy_at_298_K_J_per_mol_K": 148, "ωB97M-V_Gibbs_energy_at_1_bar_kJ_per_mol": {"298 K": 289, "500 K": 259, "700 K": 231}, "D3(BJ)_dispersion's_part_of_PBE0's_value_kJ_per_mol": 6.0}, "the_broken_bond_in_PBE0-D3(BJ)": {"ligand": "OH", "distances_Å": {"V–O": 1.732}, "bond_order": 1.12, "relaxed_force_constant_N_per_m": 448, "ligand's_intrinsic_charge_e": -0.27, "ligand's_Bader_charge_e": -0.45, "electronic_energy_to_part_the_unrelaxed_fragments_kJ_per_mol": 382, "their_relaxation_afterwards_kJ_per_mol": {"the rest": -32, "the ligand": 0}}, "ceilings_on_the_rate": {"method": "A rough ceiling, as no path was searched: the equilibrium constant, times the rate at which the two products would rejoin if every collision of hard spheres 5 Å across did so, and at most kT/h. A barrier to rejoining, a change of spin or the need to line up makes the real rate lower, perhaps by powers of ten. It's the forward rate alone, in the high-pressure limit, so a small molecule at a reactor's pressure can be far slower, and a surface far faster. The rates aren't checked against measurements, and an error of 10 kJ/mol changes one 8-fold at 300 °C. The methods share their entropies, whose error can be tenfold too, and isn't in the spread.", "200 °C": {"log10_of_the_rate_per_s": {"ωB97M-V": -19.1, "PBE0-D3(BJ)": -19.9, "r²SCAN-D4": -24.2, "ωB97M(2)": -23.2, "CCSD(T)": -21.8}, "spread_across_methods_in_powers_of_ten": 5.1, "in_ωB97M-V": {"set_by": "the products' parting", "ΔH_kJ_per_mol": 332, "log10_of_the_prefactor_of_exp(−ΔH/RT)_per_s": 17.6}}, "300 °C": {"log10_of_the_rate_per_s": {"ωB97M-V": -12.7, "PBE0-D3(BJ)": -13.4, "r²SCAN-D4": -17.0, "ωB97M(2)": -16.1, "CCSD(T)": -15.0}, "spread_across_methods_in_powers_of_ten": 4.2, "in_ωB97M-V": {"set_by": "the products' parting", "ΔH_kJ_per_mol": 332, "log10_of_the_prefactor_of_exp(−ΔH/RT)_per_s": 17.5}}, "400 °C": {"log10_of_the_rate_per_s": {"ωB97M-V": -8.3, "PBE0-D3(BJ)": -8.9, "r²SCAN-D4": -11.9, "ωB97M(2)": -11.2, "CCSD(T)": -10.2}, "spread_across_methods_in_powers_of_ten": 3.6, "in_ωB97M-V": {"set_by": "the products' parting", "ΔH_kJ_per_mol": 331, "log10_of_the_prefactor_of_exp(−ΔH/RT)_per_s": 17.4}}}, "species": [{"species": "VCl3(OH)", "name": "trichloro(hydroxo)vanadium", "formula": "HCl3OV", "spin": "doublet", "⟨S²⟩_in_ωB97M-V": 0.759, "starts_relaxed": {"by the learned potential": 24, "by DFT, until clearly higher": 5}, "in_PBE0-D3(BJ)": {"bonds_to_the_centre": [{"ligand": "Cl", "count": 2, "distances_Å": {"V–Cl": 2.145}, "bond_order": 0.98, "relaxed_force_constant_N_per_m": 260, "ligand's_intrinsic_charge_e": -0.35}, {"ligand": "Cl", "count": 1, "distances_Å": {"V–Cl": 2.132}, "bond_order": 1.02, "relaxed_force_constant_N_per_m": 275, "ligand's_intrinsic_charge_e": -0.32}, {"ligand": "OH", "count": 1, "distances_Å": {"V–O": 1.732}, "bond_order": 1.12, "relaxed_force_constant_N_per_m": 448, "ligand's_intrinsic_charge_e": -0.27}], "angles_degrees": {"Cl–V–Cl": [108, 110], "Cl–V–O": [107, 114]}, "centre's_charge_e": {"intrinsic": 1.28, "Bader": 1.97}, "centre's_intrinsic_spin_population": 1.02, "dipole_moment_D": 1.94, "highest_filled_level_eV": -7.87, "orbital_gap_eV": 3.6, "zero_point_energy_kJ_per_mol": 45.5, "entropy_at_298_K_J_per_mol_K": 378, "strongest_harmonic_infrared_bands_[cm⁻¹,km/mol]": [[234, 124], [491, 252], [648, 190], [801, 156], [3841, 207]], "atoms_Å": "V 0.000 0.000 0.000; Cl -1.348 -1.495 0.740; Cl -0.811 0.888 -1.761; Cl 0.240 1.499 1.515; O 1.540 -0.759 -0.225; H 2.014 -1.191 0.495"}}, {"species": "VCl3", "name": "vanadium trichloride", "formula": "Cl3V", "spin": "triplet", "⟨S²⟩_in_ωB97M-V": 2.016, "spins_tried": ["singlet", "triplet"], "electronic_energies_of_other_low_spins_over_this_one_kJ_per_mol": {"broken-symmetry singlet (a mixture of spins, with ⟨S²⟩ = 0.93 in ωB97M-V)": {"ωB97M-V": 37.4, "PBE0-D3(BJ)": 37.2, "r²SCAN-D4": 33.5, "ωB97M(2)": 37.1}}, "starts_relaxed": {"by the learned potential": 22, "by DFT, until clearly higher": 10}, "in_PBE0-D3(BJ)": {"bonds_to_the_centre": [{"ligand": "Cl", "count": 1, "distances_Å": {"V–Cl": 2.143}, "bond_order": 0.99, "relaxed_force_constant_N_per_m": 260, "ligand's_intrinsic_charge_e": -0.38}, {"ligand": "Cl", "count": 2, "distances_Å": {"V–Cl": 2.154}, "bond_order": 0.94, "relaxed_force_constant_N_per_m": 244, "ligand's_intrinsic_charge_e": -0.4}], "angles_degrees": {"Cl–V–Cl": [114, 123]}, "centre's_charge_e": {"intrinsic": 1.19, "Bader": 1.69}, "centre's_intrinsic_spin_population": 2.1, "dipole_moment_D": 0.61, "highest_filled_level_eV": -7.94, "orbital_gap_eV": 3.92, "zero_point_energy_kJ_per_mol": 9.8, "entropy_at_298_K_J_per_mol_K": 342, "strongest_harmonic_infrared_bands_[cm⁻¹,km/mol]": [[457, 253], [515, 155]], "atoms_Å": "V 0.000 0.000 0.000; Cl -0.416 1.037 -1.829; Cl -1.446 -0.212 1.583; Cl 1.902 -0.922 0.418"}}, {"species": "OH", "name": "hydroxyl radical", "formula": "HO", "smiles": "[OH]", "spin": "doublet", "⟨S²⟩_in_ωB97M-V": 0.753}], "notes_on_the_results": {"doubts": ["The DFT code warned of VCl3 in CCSD(T) (reference not lowest), so that method's value is less sure."]}, "run_times": ["search over shapes, conformers and spins, with the learned potential OrbMol-v2, 3 runs (2 to 6 atoms): 14 to 25 s each on 4 vCPUs (AMD EPYC, Intel Xeon).", "PBE0-D3(BJ) relaxations and vibrations, in the DFT code, 3 runs (2 to 6 atoms): 5 to 1,504 s each on 4 vCPUs (AMD EPYC).", "single points in four functionals, with PBE0's charges and bond orders, in the DFT code, 4 runs (2 to 6 atoms): 8 to 206 s each on 4 vCPUs (AMD EPYC).", "CCSD(T) in a triple-zeta basis, and MP2 in a quadruple-zeta one, in the DFT code, 3 runs (4 to 6 atoms): 138 to 542 s each on 8 vCPUs (AMD EPYC).", "CCSD(T) in a triple-zeta basis, and MP2 in a quadruple-zeta one, in the DFT code (2 atoms): 3 s on 4 vCPUs (AMD EPYC).", "PBE0-D3(BJ) single points of the two unrelaxed fragments, in the DFT code (4 atoms): 23 s on 4 vCPUs (AMD EPYC)."]}